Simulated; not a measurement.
{"series": "The resistance of the (107)[010] symmetric tilt boundary in C11b conductors", "what_changes": "the conductor, and with it any crystal structure and the boundary's lowest form, such as which element lies on its plane", "about": "These values are gathered from the members' own records, and the series may have further members that aren't given here. A pair of members is compared in the methods that have both. The methods disagree on it if two put it in opposite orders, each by more than any stated margin, and it's otherwise too close to tell if one is within that margin. Signs are counted likewise. A percentage is null where the mean size is within the margin. Agreement between methods doesn't show that they're right.", "quantities": [{"quantity": "the specific resistance at 300 K, in fΩ m²", "methods_and_checks": [{"for": ["MoSi2 (C11b)"], "about": "Landauer transmission from plane-wave DFT, in r²SCAN, PBEsol and LAK (the meta-GGA of Lebeda, Aschebrock and Kümmel), across one flat, ordered boundary that r²SCAN relaxed from potentials' proposals. The resistance leaves out the perfect crystals' ballistic one. We found no usable measurement of the resistance of a boundary or fault in such a compound. On elemental metals' clean boundaries this method missed its lab check, as in earlier studies, since real polycrystals resisted up to several times as much."}, {"for": ["WSi2 (C11b)"], "about": "Landauer transmission from plane-wave DFT, in r²SCAN, PBEsol, LAK (the meta-GGA of Lebeda, Aschebrock and Kümmel) and PBEsol+SOC (with spin–orbit coupling), across one flat, ordered boundary that r²SCAN relaxed from potentials' proposals. The resistance leaves out the perfect crystals' ballistic one. We found no usable measurement of the resistance of a boundary or fault in such a compound. On elemental metals' clean boundaries this method missed its lab check, as in earlier studies, since real polycrystals resisted up to several times as much."}], "members": [{"member": "MoSi2 (C11b)", "note": "In r²SCAN, PBEsol and LAK: a crystal has few channels. In the transmission's longer slab r²SCAN leaves a force of 0.15 eV/Å on a relaxed atom.", "r²SCAN": 10.1, "PBEsol": 9.01, "LAK": 11.8}, {"member": "WSi2 (C11b)", "note": "In r²SCAN, PBEsol, LAK and PBEsol+SOC: a crystal has few channels. In PBEsol+SOC: the program didn't reach its target for the k-points. In the transmission's longer slab r²SCAN leaves a force of 0.17 eV/Å on a relaxed atom.", "r²SCAN": 9.78, "PBEsol": 9.0, "LAK": 10.4, "PBEsol+SOC": 9.26}], "agreement": {"margin": 0.02, "all methods": {"on_each_member's_sign": {"agree": 2, "disagree": 0}, "on_each_pair's_order": {"agree": 0, "disagree": 0, "too_close_to_tell": 1}}, "PBEsol against r²SCAN": {"on_each_member's_sign": {"agree": 2, "disagree": 0}, "on_each_pair's_order": {"agree": 0, "disagree": 0, "too_close_to_tell": 1}, "mean_difference": -0.935, "mean_absolute_difference_as_percent_of_the_mean_size": 9.4, "mean_absolute_difference_in_changes_between_members_as_percent_of_their_mean_size": 96.9}, "LAK against r²SCAN": {"on_each_member's_sign": {"agree": 2, "disagree": 0}, "on_each_pair's_order": {"agree": 1, "disagree": 0}, "mean_difference": 1.16, "mean_absolute_difference_as_percent_of_the_mean_size": 11.7, "mean_absolute_difference_in_changes_between_members_as_percent_of_their_mean_size": 337.5}}}]}